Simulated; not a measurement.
{"formula": "InAl2N3", "space_group": "Cmc2_1", "property": "vacancy", "of": {"defect": "Al vacancy", "charge": 0}, "method": {"name": "r²SCAN supercell, relaxed in a fixed cell", "program": "dft", "known_error": "In 25 pure metals the vacancy's energy was 0.3 eV from the measured one on average and up to 1.1 eV off, and five vacancies other than O's in compounds with a gap were 0.2 to 1.1 eV too low; no alloy or metallic compound was checked, and of magnetic compounds only two oxides, whose O vacancies were 0.3 and 0.9 eV too high."}, "notes": ["It is in a supercell of 96 atoms that repeats every 11.2 Å.", "In the compound the chemical potential of Al is at most its element's, and wherever it is lower, the vacancy costs less by as much.", "Only the neutral defect was calculated, though in a crystal with a gap a charged one may cost less.", "The remaining notes are on the crystal's structure and ground state.", "The gap in r²SCAN is typically 20 to 30% too narrow, by our tests."], "structure": {"cell": {"a": 9.76, "b": 5.612, "c": 5.199}, "sites": [["In", "4a", 0, 0.178, 0], ["Al", "8b", 0.1717, 0.3368, 0.4945], ["N", "4a", 0, 0.2014, 0.5799], ["N", "8b", 0.185, 0.3514, 0.13]], "relaxed_in": "r²SCAN", "starting_structure": "a calculated one from the Materials Project"}, "values": {"formation_energy_with_its_atom_put_in_its_element_eV": 9.68, "the_same_with_no_atom_moved_eV": 10.4, "element_as": "fcc Al (space group Fm-3m)", "change_of_net_moment_muB": 3.0}, "ground_state": {"method": "r²SCAN", "program": "dft", "energy_above_hull_meV_per_atom": 8, "magnetic_order": "none"}, "notes_on_the_results": {"notes": ["Relaxing moves the nearest atoms: 4 N by 0.22 Å outwards.", "The crystal's gap in r²SCAN is 2.75 eV, and the vacancy leaves 1.0 electrons in it, about 0.5 eV above the valence band, and 3.0 empty states in it, about 1.5 eV above the valence band.", "A learned potential (PET-OMat) gave DFT its first guess, and found no other low minimum by pushing the atoms around this vacancy. Eight further starting structures for DFT had a new bond between two of the vacancy's anions, or one anion moved into the empty site. Those gave no clearly lower form. Also relaxed: the same site from a starting structure with an anion in the empty site, 0.87 eV higher (its largest move is N's 2.01 Å, its shortest new contact is N–N at 1.47 Å and its highest filled level lies about 1.5 eV above the valence band); the same site from a starting structure with bonded anions, 1.51 eV higher (its largest move is N's 1.36 Å, its shortest new contact is N–N at 1.38 Å and its highest filled level lies about 1.3 eV above the valence band); the same site from a starting structure with an anion in the empty site, 1.56 eV higher (its largest move is N's 1.97 Å, its shortest new contact is N–N at 1.43 Å and its highest filled level lies about 1.2 eV above the valence band); the same site from a starting structure with bonded anions, 1.58 eV higher; the same site from a starting structure with bonded anions, 1.75 eV higher; the same site from a starting structure with bonded anions, 2.32 eV higher."]}, "run_times": {"this_property": ["The learned potential PET-OMat, relaxations of a supercell with a vacancy (95 atoms, 1 defect position): 93 s on 16 vCPUs (AMD EPYC).", "r²SCAN relaxation in a fixed cell, 19 runs (4 k-points): from 20 s (96 atoms, 5 steps) to 59 s (95 atoms, spin-polarised, 10 steps) on 16 vCPUs (AMD EPYC), summing to 11 min.", "r²SCAN single point, 21 runs (95 atoms, spin-polarised): from 20 s (4 k-points) to 93 s (3×3×3 k-mesh) on 16 vCPUs (AMD EPYC), summing to 9.2 min.", "r²SCAN single point, 2 runs (12 atoms): 10 s (32 k-points) and 17 s (216 k-points) on 4 vCPUs (Intel Xeon).", "Together these used 5.9 vCPU-hours.", "Its runs, timed or not, include those on the perfect crystal, but not any shared ones behind its element's energy."]}}